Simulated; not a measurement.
{"formula": "AgAuTe2", "space_group": "C2/m", "property": "orbital make-up of the electronic states", "method": {"name": "r²SCAN+rVV10, with Löwdin's projections of the states", "program": "our DFT code", "known_error": "In our tests on 61 crystals, our DFT code and VASP agreed within 0.05 eV on a centre and 1 point on a share nine times in ten, but another choice of orbitals often changes a share by 10 to 60% of itself, and typically moves a centre by 0.1 eV, or by 0.3 for an early metal's d and 0.7 for a metal's p."}, "notes": ["Our DFT code projects the states on free atoms' orbitals, made orthogonal by Löwdin's method, and our own script averages over energy, so counts and shares are approximate.", "A shell's centre is the mean energy of the middle 80% of its filled states, over all its element's atoms, and its marks are the means around their 10% and 90% points. Its count includes its share of the bonds, so a formally empty shell has one too.", "Energies are from the Fermi level, and states are counted down to −12 eV, or −17 for Te 5s and Te 5p. A shell may have gaps between its marks, so its centre is a mean and needn't be a level. Weight in a distant band can pull a mark far out, and the centre too.", "Densities of states are of both spins, and are converged to about 5%, except beside narrow peaks and in dips. Those at the Fermi level are averaged over about 0.1 eV, so beside a steep edge they take in its tail.", "The rest of the states lies in shells that aren't named, such as most elements' outer s, or in no orbital, as between the atoms. Most metals' empty p shells aren't projected on, so their neighbours' counts and shares take in part of that weight.", "These states are calculated without spin–orbit coupling, which would split Au 5d and Te 5p."], "values": {"filled_shells": {"Ag 4d": {"electrons_per_atom": 9.8, "centre_eV": -4.68, "lower_mark_eV": -5.7, "upper_mark_eV": -3.5}, "Au 5d": {"electrons_per_atom": 9.6, "centre_eV": -4.28, "lower_mark_eV": -5.6, "upper_mark_eV": -2.7}, "Te 5s": {"electrons_per_atom": 1.9, "centre_eV": -11.54, "lower_mark_eV": -12.3, "upper_mark_eV": -6.6}, "Te 5p": {"electrons_per_atom": 4.4, "centre_eV": -3.15, "lower_mark_eV": -5.9, "upper_mark_eV": -0.6}}, "states_at_the_fermi_level_per_eV_per_atom": 0.37, "mean_states_per_eV_per_atom_in_ranges_from_the_fermi_level": {"−1.5 to 0 eV": 0.54, "−0.3 to 0 eV": 0.4, "0 to 0.3 eV": 0.36, "0 to 1.5 eV": 0.34}, "shares_at_the_fermi_level_percent": {"Te 5p": 70, "Au 5d": 12, "Ag 4d": 6, "Te 5s": 2, "the rest": 10}, "states_at_the_fermi_level_per_eV_per_atom_of_its_element": {"Ag 4d": 0.089, "Au 5d": 0.18, "Te 5s": 0.014, "Te 5p": 0.51}}, "structure": {"cell": {"a": 7.434, "b": 4.093, "c": 7.002, "beta": 110.66}, "sites": [["Ag", "2a", 0, 0, 0], ["Au", "2d", 0, 0.5, 0.5], ["Te", "4i", 0.2959, 0, 0.7471]], "relaxed_in": "r²SCAN+rVV10", "starting_structure": "a calculated one from the Alexandria database"}, "ground_state": {"method": "r²SCAN+rVV10", "program": "our DFT code", "energy_above_hull_meV_per_atom": 63, "magnetic_order": "none"}, "notes_on_the_results": {"notes": ["Within 1.5 eV of the Fermi level the density of states, per eV and atom and averaged over about 0.1 eV, is highest (0.61) at −1.10 eV. Within 1.5 eV of the Fermi level it is lowest (0.072) at the upper end of that range."]}, "run_times": {"this_property": ["Our DFT code, r²SCAN+rVV10 single point with density of states (4 atoms, 11×11×11 k-mesh, 20×20×20 k-mesh for the density of states): 35 s on 16 vCPUs (Intel Xeon)."]}}